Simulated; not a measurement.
{"formula": "C14H8AgN5", "space_group": "C2/c", "property": "orbital make-up of the electronic states", "method": {"name": "r²SCAN+rVV10, with Löwdin's projections of the states", "program": "our DFT code", "known_error": "In our tests on 61 crystals, our DFT code and VASP agreed within 0.05 eV on a centre and 1 point on a share nine times in ten, but another choice of orbitals often changes a share by 10 to 60% of itself, and typically moves a centre by 0.1 eV, or by 0.3 for an early metal's d and 0.7 for a metal's p."}, "notes": ["Our DFT code projects the states on free atoms' orbitals, made orthogonal by Löwdin's method, and our own script averages over energy, so counts and shares are approximate.", "A shell's centre is the mean energy of the middle 80% of its filled states, over all its element's atoms, and its marks are the means around their 10% and 90% points. Its count includes its share of the bonds, so a formally empty shell has one too.", "Energies are from the valence-band top, and states are counted down to −12 eV. A shell may have gaps between its marks, so its centre is a mean and needn't be a level. Weight in a distant band can pull a mark far out, and the centre too.", "The shares of the highest filled and the lowest empty state are means over any states that are degenerate with them. Those within 0.3 eV can differ, since a flatter band nearby can outweigh that state.", "The rest of the states lies in shells that aren't named, such as most elements' outer s, or in no orbital, as between the atoms. Most metals' empty p shells aren't projected on, so their neighbours' counts and shares take in part of that weight.", "The remaining notes are on the crystal's structure and ground state.", "The gap in r²SCAN+rVV10 is typically 20 to 30% too narrow, by our tests."], "caution": "Some of these results are doubtful; see the notes after them.", "values": {"filled_shells": {"Ag 4d": {"electrons_per_atom": 9.8, "centre_eV": -2.05, "lower_mark_eV": -3.8, "upper_mark_eV": -0.8}, "C 2p": {"electrons_per_atom": 2.6, "centre_eV": -5.68, "lower_mark_eV": -10.2, "upper_mark_eV": -2.2}, "N 2p": {"electrons_per_atom": 3.5, "centre_eV": -4.33, "lower_mark_eV": -7.2, "upper_mark_eV": -1.7}, "H 1s": {"electrons_per_atom": 0.7, "centre_eV": -6.67, "lower_mark_eV": -10.1, "upper_mark_eV": -4.0}}, "shares_within_0.3_eV_of_the_valence_band_top_percent": {"Ag 4d": 47, "N 2p": 25, "C 2p": 12, "H 1s": 2, "the rest": 14}, "shares_within_0.3_eV_of_the_conduction_band_bottom_percent": {"C 2p": 68, "N 2p": 27, "Ag 4d": 2, "the rest": 4}, "shares_of_the_highest_filled_state_percent": {"Ag 4d": 43, "N 2p": 28, "C 2p": 15, "H 1s": 1, "the rest": 12}, "shares_of_the_lowest_empty_state_percent": {"C 2p": 69, "N 2p": 26, "the rest": 5}}, "structure": {"cell": {"a": 7.148, "b": 16.856, "c": 9.928, "beta": 97.48}, "sites": [["Ag", "4e", 0, 0.0736, 0.25], ["C", "4e", 0, 0.7605, 0.25], ["C", "4e", 0, 0.8436, 0.25], ["C", "8f", 0.0608, 0.4285, 0.3156], ["C", "8f", 0.0978, 0.359, 0.3914], ["C", "8f", 0.145, 0.4982, 0.3695], ["C", "8f", 0.1601, 0.2802, 0.8101], ["C", "8f", 0.2185, 0.3621, 0.512], ["C", "8f", 0.2382, 0.0037, 0.5081], ["N", "4e", 0, 0.9126, 0.25], ["N", "8f", 0.1999, 0.0707, 0.4376], ["N", "8f", 0.2045, 0.1863, 0.1419], ["H", "8f", 0.0326, 0.303, 0.3588], ["H", "8f", 0.1239, 0.4457, 0.8171], ["H", "8f", 0.1715, 0.0499, 0.9648], ["H", "8f", 0.2523, 0.3091, 0.5718]], "relaxed_in": "r²SCAN+rVV10", "starting_structure": "a measured one from the Crystallography Open Database"}, "ground_state": {"method": "r²SCAN+rVV10", "program": "our DFT code", "energy_above_hull_meV_per_atom": 308, "magnetic_order": "none"}, "notes_on_the_results": {"notes": ["What a shell has below the lowest energy that is counted, as in the 2s bands of N, O and F, is left out, so its count can be short. That limit may run through a band here, so the marks and centres of C 2p and H 1s may depend on it.", "The remaining notes are on the crystal's structure and ground state.", "Its volume ends 7% smaller than in the measured structure from which it began. The calculation leaves out thermal and zero-point expansion."]}, "run_times": {"this_property": ["Our DFT code, r²SCAN+rVV10 single point with density of states (56 atoms, 48 k-points, 486-point k-mesh for the density of states): 2.1 min on 16 vCPUs (AMD EPYC)."]}}